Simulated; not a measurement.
{"formula": "PbTmCuSe3", "space_group": "Pnma", "property": "refractive index and optical absorption", "method": {"name": "r²SCAN by independent particles, moved to HSE06's gap, without excitons, local fields, phonons or spin–orbit coupling", "program": "Our DFT code (and our DFT code for the ground state's spin–orbit coupling)", "known_error": "We have no test with 4f electrons held in the core, and in our tests on 54 other crystals with direct gaps over 1.2 eV, it missed the refractive index measured below the gap by 3% on average."}, "notes": ["If p, d or f levels of Pb form a band edge, spin–orbit coupling mixes them, which can brighten a weak or forbidden transition, though not one that parity forbids, and can shrink the spread between polarisations. The 4f electrons of Tm are held in the core, so every transition from or to them is missing, and the real crystal can absorb light below these onsets.", "The onsets share the error of HSE06's gap. In our tests on 56 compounds of Tl, Pb or Bi, HSE06 without spin–orbit coupling missed the measured gap by 0.5 eV on average, and was usually too wide.", "The remaining notes are on the crystal's structure and ground state.", "Tm is calculated as trivalent, with its 4f electrons held in the core, so their moment and levels are left out. Its PAW file is pslibrary's, regenerated with an added f projector that was set by agreement with VASP.", "Tm's empty 4f level may really lie below the conduction band, and narrow the gap.", "r²SCAN puts Cu's and Ag's filled d levels too high, so such a compound's gap is typically 0.6 to 1.1 eV too narrow, and can close.", "With spin–orbit coupling a gap in r²SCAN is usually too narrow, so it needn't be nearer the real one than the gap without."], "values": {"refractive_index_at_long_wavelengths": 3.06, "electronic_permittivity": 9.39, "refractive_index_at_589_nm": 3.54, "refractive_index_at_589_nm_by_polarisation": {"along a": 3.49, "along b": 3.67, "along c": 3.47}, "birefringence_at_long_wavelengths": 0.097, "birefringence_at_589_nm": 0.197, "abbe_number": null, "onset_of_direct_absorption_at_1_per_μm_eV": 2.21, "onset_above_band_gap_eV": 0.25, "onset_of_direct_absorption_at_10_per_μm_eV": 2.7, "direct_absorption_at_589_nm_per_μm": 0, "efficiency_of_an_ideal_solar_cell_0.5_μm_thick_by_direct_absorption_percent": 15.7}, "structure": {"cell": {"a": 10.488, "b": 4.024, "c": 13.531}, "sites": [["Pb", "4c", 0.2254, 0.25, 0.0044], ["Tm", "4c", 0.4809, 0.25, 0.244], ["Cu", "4c", 0.2627, 0.25, 0.7207], ["Se", "4c", 0.0834, 0.25, 0.6084], ["Se", "4c", 0.2341, 0.25, 0.3286], ["Se", "4c", 0.454, 0.25, 0.6161]], "relaxed_in": "r²SCAN", "starting_structure": "a calculated one from the Materials Project"}, "ground_state": {"method": "r²SCAN", "program": "Our DFT code, and our DFT code for spin–orbit coupling", "energy_above_hull_meV_per_atom": 0, "magnetic_order_without_4f_moments": "none"}, "notes_on_the_results": {"notes": ["Every transition is moved up by 0.52 eV, which makes the least direct gap 2.15 eV, as in HSE06. The band gap in HSE06 is 1.96 eV, and without phonons nothing is absorbed between the two.", "The transition across r²SCAN's least direct gap, at Γ, is weak: its Kane energy 2|p|²/m is 1.00 eV, as a mean over polarisations (0.00 along a, 3.0 along b and 0.00 along c). The first transition at that point whose mean Kane energy is 1 eV or more lies 0.19 eV higher.", "Some polarisation reaches 1 per μm at 2.15 eV, and at 2.49 eV all of them do, a spread of 0.34 eV. By axis, it is first reached at 2.31 eV along a, 2.15 eV along b and 2.49 eV along c.", "Up to 9 eV, the mean ε₂, smoothed by 0.1 eV, has peaks of 18 at 3.7 eV, 12 at 5.1 eV and 4.8 at 8.8 eV.", "The mean index rises by 0.5405 from 656 to 486 nm, for an Abbe number of 4.7, which doesn't count, since the crystal absorbs at or near those wavelengths.", "The mean indices, the absorption, its onsets and the efficiency are from n and k averaged over the three principal polarisations, whose permittivities are the eigenvalues of the complex tensor. The electronic permittivity is the mean of those eigenvalues in the static limit, and so needn't be the mean index squared.", "Sunlight (AM1.5G) offers 15.4 mA/cm² above the band gap of 1.96 eV, of which a film 500 nm thick on a mirror, with no reflection at its front, absorbs 10.3 by direct transitions. With only the radiative loss of a perfect absorber with that gap, a film's efficiency would be 15.7%.", "Spin–orbit coupling, which is left out, narrows the least direct gap by an estimated 0.29 eV, and may move the onsets by as much. The absorption at 589 nm could then be much stronger. A solar cell's efficiency could be far from this one. That estimate is from r²SCAN's gaps with and without the coupling, in our DFT code.", "The remaining notes are on the crystal's structure and ground state.", "The earlier builds can't add it with PAW files that hold 4f electrons in the core. The two runs' gaps are 1.01 eV with the coupling and 1.40 eV without it, and the gap that is given adds that change to the ground state's own."]}, "run_times": {"this_property": ["Our DFT code, HSE06 single point with band energies (24 atoms, 32 k-points, bands at 1 k-point): 5.3 min on 32 vCPUs (AMD EPYC).", "Our DFT code, r²SCAN single point with independent-particle optics (24 atoms, 36 k-points, 18-point k-mesh for the optics, 309 bands, k·p interpolation between the k-points): 5.1 min on 4 vCPUs (AMD EPYC).", "Our DFT code, r²SCAN single point with independent-particle optics (24 atoms, 36 k-points, 1 k-point for the optics, 61 empty bands): 1.7 min on 4 vCPUs (AMD EPYC).", "Together these used 3.3 vCPU-hours."]}}